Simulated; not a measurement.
{"formula": "CeAg3Br7", "space_group": "Cm", "property": "relaxed structure and formation energy", "method": {"name": "r²SCAN+rVV10", "program": "dft", "known_error": "On compounds with a large volume per atom in our tests, it missed measured formation enthalpies by 0.06 eV per atom and volumes by 1.7% on average. Its competing phases and elements may have used any of our builds. Put on one zero, their energies agreed within 0.13 meV per atom in nine of ten, but about one magnetic run in fifty ended in another state."}, "notes": ["The hull is built from a list of measured and predicted phases of these elements, in the same method. Most of those were relaxed by a learned potential and then loosely by DFT, which in a few left the potential's cell as it was.", "In our tests the cohesive energies of 22 transition metals missed by 0.4 eV per atom on average, and a compound carries its elements' errors in proportion.", "A label such as Ag1 counts that element's sites, in the structure's order.", "The formation energy is relative to fcc Ag, fcc Ce and solid Br₂.", "Our list of phases has no other structure of this formula, so none was compared.", "r²SCAN leaves the 4f electron of trivalent Ce at the Fermi level, which can make an insulator a metal. A partly filled 4f shell has several states in r²SCAN, and a calculation can end in one that is up to 0.1 eV per atom above the lowest.", "r²SCAN+rVV10 puts Cu's and Ag's filled d levels too high, so such a compound's gap is typically 1 to 2 eV too narrow, and can close."], "caution": "Some of these results are doubtful; see the notes after them.", "structure": {"cell": {"a": 13.035, "b": 7.827, "c": 9.54, "beta": 134.17}, "sites": [["Ag", "2a", 0, 0, 0], ["Ag", "4b", 0.0245, 0.2817, 0.6055], ["Ce", "2a", 0.522, 0, 0.0988], ["Br", "2a", 0.4283, 0, 0.7315], ["Br", "2a", 0.5843, 0, 0.4547], ["Br", "2a", 0.9739, 0, 0.6966], ["Br", "4b", 0.2214, 0.2444, 0.2361], ["Br", "4b", 0.3218, 0.2596, 0.9584]], "relaxed_in": "r²SCAN+rVV10", "before_relaxation": {"source": "a calculated one from the Alexandria database", "space_group": "Cm", "cell": {"a": 13.992, "b": 7.966, "c": 9.195, "beta": 129.04}, "sites": [["Ag", "2a", 0, 0, 0], ["Ag", "4b", 0.0767, 0.2646, 0.6939], ["Ce", "2a", 0.5038, 0, 0.1015], ["Br", "2a", 0.4486, 0, 0.7501], ["Br", "2a", 0.5585, 0, 0.4606], ["Br", "2a", 0.9546, 0, 0.6636], ["Br", "4b", 0.1752, 0.2467, 0.2284], ["Br", "4b", 0.3255, 0.2583, 0.969]]}}, "values": {"formation_energy_eV_per_atom": -0.969, "energy_above_hull_meV_per_atom": 79, "cohesive_energy_eV_per_atom": 3.17, "band_gap_eV": 0.36, "gap_is_direct": true, "least_direct_gap_eV": 0.36, "density_g_per_cm3": 4.87, "volume_Å3_per_atom": 31.73, "magnetic_order": "none", "dimensions_of_bonding": 3, "is_polar": true, "nearest_neighbours_Å": {"Ag–Br": 2.62, "Ce–Br": 2.78}, "neighbours": {"Ag1 and Ag2": "5 Br at 2.62 to 2.94 Å [AgBr₅ square pyramid]", "Ce": "6 Br at 2.78 to 2.89 Å [CeBr₆ octahedron]", "Br1 and Br2": "1 Ce at 2.79 to 2.89 Å and 2 Ag at 2.68 to 2.83 Å", "Br3": "3 Ag (2 at 2.62 and 1 at 2.67 Å)", "Br4 and Br5": "1 Ce at 2.78 to 2.80 Å and 2 Ag at 2.79 to 2.94 Å"}, "shortest_distances_of_other_pairs_Å": {"Ag–Ag": 3.42, "Ag–Ce": 3.99}, "lowest_mixture_of_other_formulas": [{"formula": "Ag3Br4", "space_group": "C2/m", "share_of_atoms": 0.636, "formation_energy_eV_per_atom": -0.397, "structure_is_by_analogy": true}, {"formula": "CeBr3", "space_group": "P6_3/m", "share_of_atoms": 0.364, "formation_energy_eV_per_atom": -2.185, "structure_is_from": "the Materials Project"}], "energy_above_that_mixture_meV_per_atom": 79}, "notes_on_the_results": {"notes": ["DFT reaches this structure both by itself and after a learned potential has taken the relaxation's first steps. No distortion of lower symmetry was looked for, except any that an order of spins or orbitals brings, so the crystal may be unstable against one.", "With a gap as narrow as this crystal's, r²SCAN+rVV10 can put the wrong valley lowest, as it does in Ge.", "The crystal's relaxation moved far from the starting structure.", "Through its 5 Br, Ag1 shares edges with 2 Ce, and corners with 6 Ag (Ag–Br–Ag 116 to 133°). Through its 5 Br, Ag2 shares an edge with 1 Ag, and corners with 4 Ag (Ag–Br–Ag 115 to 133°) and 4 Ce. Through its 6 Br, Ce shares edges with 2 Ag, and corners with 8 Ag.", "No lower state came from starting with parallel or opposed spins.", "The band gap is direct, at a point near k = (0.27, 0, 0.19). The conduction bands are as low at the zone-boundary point k = (1, 0, −0.5), to within 0.01 eV. Here k is in the reciprocal axes of the conventional cell.", "Its Ce comes out tetravalent, with no moment, which is doubtful in a compound without N, O, F or Cl: in our tests Ce was trivalent in all 30 such compounds that had a gap and a measured structure, though most of their formulas ask for that. So the real crystal, if it exists, may have moments on Ce, and then a narrower gap or none, whatever the method's usual error."]}, "run_times": {"relaxation_and_ground_state": ["The learned potential PET-MAD, first guess at the structure, which DFT may not use (11 atoms): 10 s on 4 vCPUs (AMD EPYC).", "r²SCAN+rVV10 single point, 5 runs (11 atoms): from 14 s (32 k-points, light settings) to 35 s (3×3×3 k-mesh, spin-polarised) on 4 vCPUs (Intel Xeon), summing to 2.1 min.", "r²SCAN+rVV10 single point, 7 runs: from 14 s (11 atoms, 108 k-points) to 22 s (22 atoms, 16 k-points, spin-polarised, light settings) on 16 vCPUs, summing to 2.1 min.", "r²SCAN+rVV10 relaxation, 4 runs (11 atoms): from 9 s (3×3×3 k-mesh, 2 steps) to 45 s (60 k-points, 12 steps) on 16 vCPUs (Intel Xeon), summing to 89 s.", "r²SCAN+rVV10 single point with band energies, 2 runs (11 atoms, 4×4×4 k-mesh): 17 s (bands at 28 k-points) and 19 s (bands at 136 k-points) on 16 vCPUs (Intel Xeon).", "Together these used 77 vCPU-minutes."]}}